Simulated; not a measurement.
{"formula": "Ca5(PO4)3F", "space_group": "P6_3/m", "property": "band gap", "method": {"name": "HSE06, without phonons or spin–orbit coupling, but for the values that name the coupling", "program": "dft"}, "notes": ["HSE06's band edges were sought on its k-mesh, at points where the ground state's bands lie at or near their edges, and where its own levels pointed to a narrower gap. So a place that symmetry doesn't fix is usually taken from those bands, and is only rough.", "Coordinates of k are in the reciprocal axes of the conventional cell."], "values": {"band_gap_eV": 7.48, "gap_type": "indirect", "valence_top_at": "near k = (0.16, 0.16, 0)", "conduction_bottom_at": "Γ", "least_direct_gap_eV": 7.53, "least_direct_gap_at": "Γ", "band_gap_with_spin_orbit_eV": 7.48}, "structure": {"cell": {"a": 9.365, "c": 6.869}, "sites": [["Ca", "4f", "1/3", "2/3", 0.0009], ["Ca", "6h", 0.0053, 0.2478, 0.25], ["P", "6h", 0.3986, 0.3686, 0.25], ["O", "6h", 0.1576, 0.6727, 0.25], ["O", "6h", 0.5333, 0.1225, 0.25], ["O", "12i", 0.0856, 0.3415, 0.5696], ["F", "2a", 0, 0, 0.25]], "relaxed_in": "r²SCAN", "starting_structure": "a measured one from the Crystallography Open Database"}, "ground_state": {"method": "r²SCAN", "program": "dft", "energy_above_hull_meV_per_atom": 0, "band_gap_eV": 6.41, "magnetic_order": "none"}, "notes_on_the_results": {"notes": ["At their nearest, the two edges' k-points lie 0.21 Å⁻¹ apart.", "Spin–orbit coupling doesn't change the gap in r²SCAN on this structure, and so is taken not to change HSE06's."], "on_the_method": {"known_error": "In our tests on 19 crystals other than halides to which it gave over 6 eV, HSE06 missed the measured gap, mostly an edge of absorption, by 0.65 eV on average, and was usually too narrow."}}, "run_times": {"this_property": ["HSE06 single point with band energies (42 atoms, 12 k-points, bands at 1 k-point): 28 s on 16 vCPUs (AMD EPYC).", "r²SCAN+SOC single point with band energies (42 atoms, 36 k-points, with a search for the band edges over many further k-points): 34 s on 16 vCPUs (AMD EPYC).", "Together these used 17 vCPU-minutes.", "Of these, the runs added for a study of the band edges with spin–orbit coupling (methods run: r²SCAN+SOC) used 9.1 vCPU-minutes.", "A calculation may also rest on runs that weren't added for it."]}}